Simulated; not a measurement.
{"series": "On bare Cr₂O₃(01-12), one Cr atom takes 2 of an anionic ligand", "what_changes": "the ligand", "about": "These values are gathered from the members' own records, and the series may have further members that aren't given here. A pair of members is compared in the methods that have both. The methods disagree on it if two put it in opposite orders, each by more than any stated margin, and it's otherwise too close to tell if one is within that margin. Signs are counted likewise. A percentage is null where the mean size is within the margin. Agreement between methods doesn't show that they're right.", "quantities": [{"quantity": "the energy to take up the last ligand from its acid, in eV", "methods_and_checks": ["A model of a step in thermal atomic layer etching. Materials and reagents are varied systematically, so this pair needn't be a known or workable etch. Each value is the energy of its equation's right side less the left, so a large positive one is a very unfavourable step. What isn't in square brackets is a gas. Each gas is the one written molecule, though some would condense or form dimers, as those of Al and Ga do strongly. Plane-wave PAW DFT, with no zero-point terms. Learned potentials proposed the structures, r²SCAN+rVV10 converged them, and any other method is a single point on those. RPBE has no dispersion term, so can put a state that dispersion binds, as it does a large adsorbed molecule, far too high. This sort missed our check against whether acetylacetone etches oxide powders continuously, a little or not at all, which tests only an order. Over 9 cases, the energy of an atom's whole removal from one flat face in r²SCAN+rVV10 put 7 of 20 like pairs (35%) in the measured order, where the mark was 75% and chance gives 50%. So these energies alone don't tell which oxides an acid etches. No other acid was tested. Split afterwards, 4 of 6 pairs of one valence were right, but only 3 of the other 14. The likely reason is that these energies lack the entropy of the gas that is used up, and so favour a metal that takes more ligands. With two or more ligands on the atom, one search alone can miss a far lower form. "], "members": [{"member": "CH₃COO", "note": "[Cr with 1 CH₃COO, 1 H] + CH₃COOH → [Cr with 2 CH₃COO, 2 H]. With 2 CH₃COO, 1 of the surface's own O has changed site. That state's energy includes this, on which the methods can differ much. By a learned potential, the surface with 2 CH₃COO on its Cr atom and 2 H on its O atoms is metastable by about 0.7 eV.", "r²SCAN+rVV10": -2.25, "HSE06-D3(BJ)": -2.11, "rev-vdW-DF2": -1.87, "RPBE": -0.87, "ωB97M-V": -2.31}, {"member": "HCOO", "note": "[Cr with 1 HCOO, 1 H] + HCOOH → [Cr with 2 HCOO, 2 H]. With 2 HCOO, 1 of the surface's own O has changed site. That state's energy includes this, on which the methods can differ much. By a learned potential, the surface with 2 HCOO on its Cr atom and 2 H on its O atoms is metastable by about 0.4 eV.", "r²SCAN+rVV10": -2.18, "HSE06-D3(BJ)": -2.04, "rev-vdW-DF2": -1.8, "RPBE": -0.91, "ωB97M-V": -2.24}, {"member": "acac", "note": "[Cr with 1 acac, 1 H] + Hacac → [Cr with 2 acac, 2 H]. With 2 acac, 1 of the surface's own O has changed site. That state's energy includes this, on which the methods can differ much. acac is acetylacetonate. By a learned potential, the surface with 2 acac on its Cr atom and 2 H on its O atoms is metastable by about 0.7 eV. Its own record lists a doubt.", "r²SCAN+rVV10": -2.06, "HSE06-D3(BJ)": -1.79, "rev-vdW-DF2": -1.69}, {"member": "hfac", "note": "[Cr with 1 hfac, 1 H] + Hhfac → [Cr with 2 hfac, 2 H]. With 2 hfac, the Cr atom has moved 2.1 Å from its site, and is already partly removed. hfac is hexafluoroacetylacetonate. By a learned potential, the surface with 2 hfac on its Cr atom and 2 H on its O atoms is metastable by about 0.8 eV. Its own record lists a doubt.", "r²SCAN+rVV10": -2.25, "HSE06-D3(BJ)": -1.89, "rev-vdW-DF2": -1.74, "RPBE": -0.28}]}]}